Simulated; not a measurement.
{"formula": "La4O4Te3", "space_group": "Amm2", "property": "elastic stiffness", "method": {"name": "r²SCAN, from the stresses under small strains with the atoms relaxed, at 0 K", "program": "dft", "known_error": "In our tests of r²SCAN on semiconductors and insulators without moments, the bulk modulus was typically 6% from the measured one (167 crystals), and the shear modulus 4%, mostly too high (57)."}, "notes": ["The values leave out spin–orbit coupling.", "The remaining notes are on the crystal's structure and ground state.", "The gap in r²SCAN is typically 20 to 30% too narrow, by our tests."], "caution": "Some of these results are doubtful; see the notes after them.", "structure": {"cell": {"a": 8.969, "b": 4.198, "c": 13.745}, "sites": [["La", "2a", 0, 0, 0], ["La", "2b", 0.5, 0, 0.0188], ["La", "4c", 0.2382, 0, 0.6682], ["O", "2a", 0, 0, 0.5766], ["O", "2b", 0.5, 0, 0.607], ["O", "4c", 0.2442, 0, 0.083], ["Te", "2a", 0, 0, 0.2975], ["Te", "4c", 0.3407, 0, 0.3543]], "relaxed_in": "r²SCAN", "starting_structure": "a calculated one from the Alexandria database"}, "values": {"bulk_modulus_GPa": null, "shear_modulus_GPa": null, "young_modulus_GPa": null, "poisson_ratio": null, "elastically_stable": null, "elastic_constants_GPa": null, "density_g_per_cm3": 6.43}, "ground_state": {"method": "r²SCAN", "program": "dft", "energy_above_hull_meV_per_atom": 53, "magnetic_order": "none"}, "notes_on_the_results": {"notes": ["A strain of about 1% moves atoms by up to 0.15 Å, too far for the stresses to be taken as linear in it, so there are no reliable elastic constants. The crystal is very soft along that motion, or unstable. Atoms of the site Te2, counting that element's sites in the structure's order, move furthest, one of them roughly along [10−1], under the strain ε₂ = −1%, ε₅ = +1.5% (x along a and y in the plane of a and b).", "A linear fit to the stresses all the same gives, in GPa, C₁₁ = 147, C₁₂ = 39.9, C₁₃ = 40.6, C₂₂ = 155, C₂₃ = 55.1, C₃₃ = 95.3, C₄₄ = 39.2, C₅₅ = −31.5, C₆₆ = 41.9 (atoms relaxed under strains of about 1%, x along a and y in the plane of a and b). By those the crystal would be mechanically unstable, but such a fit can't show that it is. These numbers may be far off, and don't count as results."]}, "run_times": {"this_property": ["r²SCAN relaxation in a fixed cell for the elastic constants, 6 runs (11 atoms, 96 k-points): from 19 s (5 steps) to 40 s (7 steps) on 16 vCPUs (AMD EPYC), summing to 2.8 min."]}}